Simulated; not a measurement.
{"formula": "CoSb3", "space_group": "Im-3", "property": "the optical frequencies, with the atoms that move in each", "method": {"name": "lattice dynamics at Γ, starting from the crystal as relaxed in vdW-DF-cx", "program": "VASP 6.6.1", "run_in": "vdW-DF-cx", "as_run": ["VASP calculated the vibrations at Γ from displacements in vdW-DF-cx, for the relaxed crystal."], "in_general": "The harmonic frequencies at the zone centre of the primitive cell are calculated in the ground state's own method and magnetic order, for a metal or an insulator. They leave out the longitudinal shift, anharmonicity and the rest of the zone, so they can't show that a crystal is stable. Against 15 or more crystals' measurements, r²SCAN's and HSE06's highest frequency was typically 2 or 3% off, more if soft. Our DFT code gives the force constants, or VASP the forces on displaced atoms, from which our own scripts take them. The scripts impose the crystal's symmetry and the acoustic sum rule, and find the modes."}, "notes": ["VASP calculated the vibrations at Γ from displacements in vdW-DF-cx, for the relaxed crystal."], "values": {"lowest_optical_vibration_at_Γ_in_cm⁻¹": 78, "highest_vibration_at_Γ_without_the_longitudinal_shift_in_cm⁻¹": 272}, "structure": {"cell": {"a": 9.016}, "sites": [["Co", "8c", 0.25, 0.25, 0.25], ["Sb", "24g", 0, 0.1594, 0.3331]], "relaxed_in": "vdW-DF-cx", "starting_structure": "a measured one from the Crystallography Open Database"}, "notes_on_the_results": {"notes": ["Optical vibrations at Γ in cm⁻¹, each with the element that has the largest share of its kinetic energy: 78 (×3, 98% Sb), 81 (×3, 100% Sb), 108 (×3, 100% Sb), 111 (78% Sb), 119 (×3, 89% Sb), 130 (×2, 100% Sb), 130 (×2, 79% Sb), 141 (×3, 96% Sb), 151 (100% Sb), 154 (×3, 100% Sb), 173 (×3, 90% Sb), 178 (100% Sb), 182 (×3, 100% Sb), 184 (×2, 100% Sb), 244 (×3, 86% Co), 251 (78% Co), 255 (×3, 90% Co), 266 (×2, 79% Co), 272 (×3, 84% Co). In a polar crystal these are the transverse frequencies.", "Each element's frequency in cm⁻¹, if one of its atoms moved in every primitive cell, all in step, with the other atoms held, as a root mean square over sites and directions: Co 242 and Sb 143. The root mean square of all the frequencies at Γ, with the three acoustic ones as zero, is 173 cm⁻¹."]}, "run_times": {"this_calculation": ["VASP, vdW-DF-cx forces in one displaced cell for Γ phonons, 6 runs (16 atoms, 5×5×5 k-mesh): 16 to 34 min each on 16 vCPUs (Intel Xeon), summing to 2.5 h."]}}